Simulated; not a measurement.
{"formula": "ZrTiTe3", "space_group": "P2_1/m", "property": "magnetic ground state among collinear orders", "method": {"name": "r²SCAN+rVV10", "program": "dft", "known_error": "On metals with no moment on V to Ni or in an f shell in our tests, it told rightly whether a magnet has a net moment or is an antiferromagnet in 4 of 7, gave moments to 7 of 18 that have no magnetic order, and made weak magnets' moments several times too large. Its competing phases and elements may have used any of our builds. Put on one zero, their energies agreed within 0.13 meV per atom in nine of ten, but about one magnetic run in fifty ended in another state."}, "notes": ["The moments are spins alone, and a site's is that within a sphere whose radius is about 0.4 of its atom's shortest bond.", "A label such as Te2 counts that element's sites, in the structure's order.", "The values with spin–orbit coupling rest on a further run, with no atom moved and the spins started along c. All the others leave it out.", "r²SCAN+rVV10 can give a metal moments that are too large, or that the real one lacks, and can choose the wrong order."], "caution": "Some of these results are doubtful; see the notes after them.", "structure": {"cell": {"a": 7.026, "b": 3.917, "c": 10.01, "beta": 103.97}, "sites": [["Zr", "2e", 0.2262, 0.25, 0.0007], ["Ti", "2e", 0.3793, 0.25, 0.3602], ["Te", "2e", 0.5161, 0.25, 0.8227], ["Te", "2e", 0.7612, 0.25, 0.4974], ["Te", "2e", 0.9829, 0.25, 0.192]], "relaxed_in": "r²SCAN+rVV10", "starting_structure": "a calculated one from the Alexandria database"}, "values": {"magnetic_order": "antiferromagnetic", "kind_of_order_is_decided_in_this_method": false, "net_moment_μB_per_formula_unit": 0.0, "site_moments_μB": {"Zr": [0.11, -0.11], "Ti": [0.78, -0.78], "Te2": [0.05, -0.05]}, "with_spin_orbit": {"sizes_of_spin_moments_μB": {"Ti": 0.77}}, "without_it_on_the_same_k_points": {"sizes_of_spin_moments_μB": {"Ti": 0.77}}, "list_of_orders": [{"order": "the ground state's order (spins opposed in none of the Ti–Ti pairs at 3.49 Å, all at 6.87 Å and all at 8.07 Å)", "energy_meV_per_magnetic_atom": -5.3}, {"order": "spins opposed in none of the Ti–Ti pairs at 3.49 Å, all at 6.87 Å and none at 8.07 Å", "energy_meV_per_magnetic_atom": -4.9}, {"order": "parallel spins", "energy_meV_per_magnetic_atom": 0}, {"order": "spins opposed in none of the Ti–Ti pairs at 3.49 Å, none at 6.87 Å and all at 8.07 Å", "energy_meV_per_magnetic_atom": 0.9}, {"order": "spins opposed in all of the Ti–Ti pairs at 3.49 Å, none at 6.87 Å and all at 8.07 Å (0.3 μB on Ti)", "energy_meV_per_magnetic_atom": 69}]}, "ground_state": {"method": "r²SCAN+rVV10", "program": "dft", "energy_above_hull_meV_per_atom": 17}, "notes_on_the_results": {"notes": ["By their coarse meshes of k-points, the list's energies can be several meV off.", "The magnetic order is undecided, since the lowest states are too close to rank with confidence. One of them has a net moment of 1.0 μB per formula unit, and the values are for another. Spins are parallel out to 6.55 Å, and opposed in all of the Ti–Ti pairs at 6.88 Å and in all at 7.03 Å. The spins form alternating (1 0 −1) layers, 6.3 Å apart.", "This is the lowest state found from 12 collinear starts. The list's distances and energies, per Ti, are from rougher runs with fewer k-points, on the structure relaxed from parallel spins. With the two compared states relaxed and with the full k-points, this state lies 2.3 meV per Ti below parallel spins. The list leaves out further states, from +28 up."]}}